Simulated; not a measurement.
{"property": "capture of carriers at a defect's level", "host": "Hf₀.₅Zr₀.₅O₂ in hafnia's polar orthorhombic form, with Hf and Zr in alternate (001) planes", "formula": "HfZrO4", "space_group": "Pc", "defect": "a vacancy of Zr next to an interstitial H", "symbol": "v_Zr–H_i", "level": "(+1/0)", "method": "Every value is calculated by DFT, and not measured, in our plane-wave PAW DFT code. Each is under its method's name: the screened hybrid HSE06; DD-r²SCAN, which is r²SCAN with a share of 1/ε∞ = 0.205 of unscreened exact exchange; the middle-range hybrid HISS; or plain r²SCAN, whose gap is too narrow. The cell has 144 sites, on r²SCAN's lattice, with one mean-value k-point and smooth cutoffs centred on 510 eV (HSE06 and HISS) and 540 eV (DD-r²SCAN and r²SCAN). Each charge's start came from a search of many sites, shapes and spins in r²SCAN and HSE06, on an earlier build. HSE06 relaxed those starts. To find two states that a downhill path joins, one charge's structure is then given the other charge and relaxed. Each method relaxed both states at those spins, and followed each along the line through the minima, with closed shells kept unpolarised. Lower electronic states were searched for at both minima's structures, and not at the other points. The points take a looser SCF tolerance than the default, which moved a test's energy by under 0.2 meV. Where the carrier leaves its orbital on the defect, the difference of the two curves is extended as a straight line. Levels have Kumagai and Oba's correction (Phys. Rev. B 89, 195205), and count from that method's own band edges. The ions beyond the cell are added, as a second vibration that a point charge displaces, to the relaxation energies, Huang–Rhys factors, light, barriers and cross-sections. Cross-sections follow Alkauskas, Yan and Van de Walle (Phys. Rev. B 90, 075202), on each method's anharmonic curves. All take HSE06's electron–phonon coupling with the bands within 26 meV of the edge, uncorrected for the cell's charge, and a point charge's Sommerfeld factor at HSE06's harmonic mean mass. That analysis is by our own code. There is no spin–orbit coupling, dispersion term, vibrational entropy or narrowing of the gap by vibrations.", "lab_check": {"result": "This kind missed most of the marks that were set before it was compared with measurements. Only its levels passed. The figures are HSE06's, mostly for Si, Ge and GaN, and no gate oxide or silicon nitride was checked.", "levels": "Passed in HSE06 and DD-r²SCAN, and missed in the other two. 55 of 57 were found, and missed by 0.13 eV on average (10% of the gap), and by up to 0.67. DD-r²SCAN's missed by 0.13, HISS's by 0.18 and r²SCAN's by 0.28. Differences within a host missed by 0.14 eV, which is 90% of their mean size, though those over 0.2 eV had the right sign in 93% of pairs. The only three in oxides (Ga₂O₃ and ZnO) were all about 0.4 eV too shallow (34 to 71% of their depth). HSE06's gaps of GaN and AlN are 8% too narrow, and the other hybrids' 5 to 16% too wide. Oxides' gaps may be further off.", "relaxation_energies": "Missed. 20 were too large by 0.17 eV on average (53% of the measured mean), as an offset and not a factor, and the other hybrids' were larger still. In GaN about 0.07 eV of that comes from how the measured ones are defined. Changes within a host were good to 28%, and those over 0.1 eV had the right sign in 96% of pairs. Ten phonon energies were 37% too low, largely as they leave out the ions beyond the cell.", "light": "Missed. All 16 energies were too low, by 0.45 eV on average (17%; DD-r²SCAN's missed by 12% and HISS's by 11%) and by up to 1.3 in ZnO, though changes over 0.2 eV within a host all had the right sign. Ten widths in GaN were within 11% on average, but their order was unreliable.", "cross_sections": "Missed badly. 30 of 44 got a value. The 16 that release under three times their relaxation energy were off by a median factor of 10, and by up to 10⁵. The other 14 were off by a median factor of about 6,000, and by up to 10¹⁰ or more, nearly all too low, as were all 7 at attractive centres.", "barriers": "Missed. The cross-sections' own had a value for only 11, which missed by 0.02 eV on average, or as much as their size. Of the 16 classical barriers on the curves, 8 were under 0.1 eV, and the rest were 0.12 to 2.3 eV. So a high barrier or a small cross-section here doesn't show that the real capture is slow."}, "known_error": "A random sample, of 69 levels of 25 defects, was repeated in HSE06 in a cell about twice as large, at one k-point. In gaps over 2 eV the levels moved by 0.3% of the gap on average, the relaxation energies by 1.5% of their mean and the barriers by 5% of theirs. In narrower gaps those were 1.3%, 7% and 27%, the last mostly in a few cases. Cross-sections typically moved under twofold, but at worst by over 10⁵ (in Ge). By the later, fuller set of those repeats, about one in nine distances between the minima, and one in seven Huang–Rhys factors, moved by 10% or more. Searching 26 crossings in all coordinates changed their barriers by about 20% of their mean, and lowered 5 by over 0.1 eV. In a small cell, VASP's HSE06 repeated 172 sums of the two relaxation energies to 0.3% of their mean in the wider gaps, and to 0.5% in the narrower. In one more it ended in another electronic state, and was 55% higher. A barrier that rests on an extended curve is rough. Searching 61 defects again, with three times the random moves, found a lower state at 7 of their 183 stable charges (4%).", "definitions": "Q is the mass-weighted distance along the straight line from the higher charge's minimum (x = 0) to the lower's (x = 1). A charge's relaxation energy is its energy at the other's structure above its own minimum. Its phonon energy is from the cell's curvature along Q about that minimum, and its Huang–Rhys factor counts the phonons in its relaxation. A barrier on the curves is the least classical energy at which the two states meet, with the carrier at its band's edge. Tunnelling or a crossing off the line can make a real activation energy far lower, and a repulsive centre's field adds to it. Marcus's is (released − λ)²/4λ, for the mean relaxation energy λ, where the two are within twofold. A capture is inverted if it releases more than the final charge's relaxation energy. Light's energies are vertical ones, between the level and that band's edge. They're given where they lie in the gap and both charges keep the carrier on the defect, and don't show that it glows. A width is at half height, for a Gaussian. It takes one vibration along the line for all those in the cell, and so is narrower than they would give wherever soft and stiff ones both take part. A cross-section is for direct capture by many phonons alone, into one final structure, and is the coefficient over √(3kT/m), with the density-of-states mass. It leaves out capture through excited or hydrogen-like states, other vibrations, Auger capture and light, so a real one can be far larger. The carrier is taken to be in its band, though many oxides trap holes by themselves. A host's atom between the sites, with an empty site beside it, has sometimes just swung aside by about 1 Å, with its bonds whole. A small v is a vacancy.", "notes_with_values_in_HSE06_unless_they_name_another_method": ["In this host HSE06 traps a hole with no defect, about 0.35 eV from its band's edge. So a defect binds one only by as much as its level is deeper than that.", "Some of these results are doubtful; see the notes after them."], "band_gap_eV": {"HSE06": 5.62, "DD-r²SCAN": 6.33, "HISS": 6.49, "r²SCAN": 4.47}, "level_above_valence_band_eV": {"HSE06": 1.41, "DD-r²SCAN": 1.6, "HISS": 1.94, "r²SCAN": 0.51}, "distance_between_the_minima_u½Å": {"HSE06": 6.39, "DD-r²SCAN": 6.39, "HISS": 6.34, "r²SCAN": 6.48}, "longest_move_of_an_atom_Å": {"HSE06": 1.09, "DD-r²SCAN": 1.08, "HISS": 1.08, "r²SCAN": 1.1}, "part_of_each_relaxation_energy_from_ions_beyond_the_cell_eV": 0.29, "states": [{"charge": 1, "net_spin_μB": 0, "structure_in_HSE06": "One O lies between the sites, with 2 O at 1.42 to 1.43 Å. One H lies between the sites, with 1 O at 0.97 Å. A 7-fold site of Zr is empty, 1.10 Å from the O and 1.14 Å from the H. A 3-fold site of O is empty, 1.76 Å from the O and 2.57 Å from the H. The two empty sites are 2.03 Å apart. Those two atoms are 1.93 Å apart.", "relaxation_energy_eV": {"HSE06": 2.4, "DD-r²SCAN": 2.49, "HISS": 3.09, "r²SCAN": 1.36}, "phonon_energy_meV": {"HSE06": 80, "DD-r²SCAN": 80, "HISS": 89, "r²SCAN": 69}, "Huang_Rhys_factor": {"HSE06": 30.0, "DD-r²SCAN": 31.0, "HISS": 35.0, "r²SCAN": 19.0}}, {"charge": 0, "net_spin_μB": 1, "structure_in_HSE06": "One O lies between the sites, with 1 O at 1.31 Å and 1 Hf at 2.39 Å. One H lies between the sites, with 1 O at 0.97 Å. A 7-fold site of Zr is empty, 1.59 Å from the O and 1.20 Å from the H. A 3-fold site of O is empty, 1.06 Å from the O and 2.58 Å from the H. The two empty sites are 2.03 Å apart. Those two atoms are 2.53 Å apart.", "relaxation_is_a_rough_one_from_an_extended_curve_in": "HSE06 and HISS", "relaxation_energy_eV": {"HSE06": 4.4, "DD-r²SCAN": 4.23, "HISS": 5.01, "r²SCAN": 3.66}, "phonon_energy_meV": {"HSE06": 33, "DD-r²SCAN": 33, "HISS": 35, "r²SCAN": 32}, "Huang_Rhys_factor": {"HSE06": 130.0, "DD-r²SCAN": 120.0, "HISS": 140.0, "r²SCAN": 110.0}}], "electron_capture": {"reaction": "v_Zr–H_i(+1) + e⁻ → v_Zr–H_i(0)", "centre": "attractive", "energy_released_eV": {"HSE06": 4.21, "DD-r²SCAN": 4.73, "HISS": 4.56, "r²SCAN": 3.96}, "barrier_rests_on_an_extended_curve_in": "HSE06, DD-r²SCAN, HISS and r²SCAN", "barrier_on_the_curves_eV": {"HSE06": 0.0, "DD-r²SCAN": 0.0, "HISS": 0.02, "r²SCAN": 0.0}, "Marcus's_barrier_eV": {"HSE06": 0.05, "DD-r²SCAN": 0.14, "HISS": 0.02}, "emitted_light_eV": {"DD-r²SCAN": 0.5, "r²SCAN": 0.29}, "no_cross_section": "No usable electron–phonon coupling was obtained."}, "hole_capture": {"reaction": "v_Zr–H_i(0) + h⁺ → v_Zr–H_i(+1)", "centre": "neutral", "energy_released_eV": {"HSE06": 1.41, "DD-r²SCAN": 1.6, "HISS": 1.94, "r²SCAN": 0.51}, "Marcus's_barrier_eV": {"HSE06": 0.29, "DD-r²SCAN": 0.23, "HISS": 0.28}, "absorbed_light_that_frees_the_carrier_eV": {"DD-r²SCAN": 5.83, "r²SCAN": 4.17}, "no_cross_section": "No usable electron–phonon coupling was obtained."}, "agreement_between_methods": {"the_level_lies": {"in the gap's lower half": "HSE06, DD-r²SCAN, HISS and r²SCAN"}, "the_lower_barrier_on_the_curves_is": {"the electron's": "HSE06, DD-r²SCAN, HISS and r²SCAN"}, "the_electron's_capture_is": {"not inverted": "HSE06 and HISS", "inverted": "DD-r²SCAN and r²SCAN"}, "the_hole's_capture_is": {"not inverted": "HSE06, DD-r²SCAN, HISS and r²SCAN"}, "range_of_λ_among_the_hybrids_as_percent_of_its_mean": 19}, "atoms_in_HSE06": {"orbital_that_takes_the_carrier": "By Löwdin's projections at x = 0.5 and one k-point, which can make like atoms differ, it has 38% on O1 (mostly p), 26% on O4 (mostly p) and 17% on O3 (mostly p), and 2% on the half of the atoms that is furthest from the defect.", "bonds_and_near_distances_that_change_most_Å_from_+1_to_0": ["O4–O1 1.428 → 2.953", "Hf1–O1 3.514 → 2.391", "O4–O3 2.303 → 3.036", "O7–O4 4.045 → 4.393", "O4–O6 4.420 → 4.733", "Hf4–O4 2.238 → 1.992", "Hf3–O4 2.181 → 1.939", "Zr2–O3 2.146 → 2.291", "O3–O1 1.423 → 1.306"], "columns": "atom | place at x = 0, in Å from the defect's middle | move to x = 1, in Å | moments at x = 0 and 1, in μB | Bader charges likewise", "nearest_atoms": ["O1 | -0.73 -0.42 0.20 | 0.26 -0.43 -0.96 | 0.00 0.56 | -0.12 -0.31", "H1 | 0.48 1.01 0.63 | -0.03 -0.13 0.19 | 0.00 0.00 | 0.65 0.64", "O2 | 1.06 1.55 1.19 | 0.01 -0.03 0.01 | 0.00 0.00 | -1.34 -1.33", "O3 | -2.01 -0.38 -0.42 | 0.27 -0.14 -0.36 | 0.00 0.34 | -0.70 -0.51", "O4 | -0.93 -0.52 1.61 | 0.06 0.08 0.52 | 0.00 0.00 | -0.72 -1.32", "O5 | 1.26 -3.17 -1.30 | 0.00 -0.02 -0.01 | 0.00 0.00 | -1.41 -1.40", "Hf1 | -0.03 -2.21 -2.74 | -0.02 0.05 0.02 | 0.00 0.01 | 2.75 2.76", "O6 | 1.41 1.70 -1.41 | 0.00 0.00 -0.01 | 0.00 0.01 | -1.33 -1.33", "Zr1 | 2.50 -2.16 0.06 | -0.02 -0.01 0.00 | 0.00 0.00 | 2.71 2.71", "O7 | -1.52 2.08 -1.43 | 0.00 -0.05 -0.01 | 0.00 0.01 | -1.34 -1.35", "O8 | -1.63 2.04 1.35 | 0.02 -0.01 -0.01 | 0.00 0.00 | -1.33 -1.34", "O9 | 3.07 -0.46 -0.80 | -0.01 0.01 0.01 | 0.00 0.00 | -1.37 -1.37", "O10 | 1.70 -1.11 1.69 | 0.05 -0.01 0.05 | 0.00 0.00 | -1.37 -1.38", "Hf2 | -0.04 2.93 2.48 | 0.00 -0.02 0.00 | 0.00 0.00 | 2.79 2.79", "Zr2 | -3.01 -2.23 0.02 | -0.01 -0.02 0.01 | 0.00 0.02 | 2.73 2.72", "Hf3 | 0.07 -2.23 2.51 | -0.05 0.12 0.01 | 0.00 0.00 | 2.79 2.76", "Hf4 | -2.65 0.63 2.46 | 0.10 -0.06 0.04 | 0.00 0.00 | 2.78 2.77"]}, "curves_in_HSE06": {"columns": "x | Q in u½Å | the cell's energy in eV above its own minimum, of v_Zr–H_i(+1) | of v_Zr–H_i(0). Brackets mark a point that the curve leaves out, as one charge's electrons are changing their state there or before it, and a dash one that wasn't obtained.", "points": ["-0.23 | -1.49 | 2.665 | (6.660)", "-0.19 | -1.19 | 1.451 | (5.436)", "-0.13 | -0.85 | 0.628 | (4.597)", "-0.10 | -0.61 | 0.289 | (4.238)", "0.00 | 0.00 | 0.000 | (3.751)", "0.10 | 0.64 | 0.180 | 2.956", "0.20 | 1.28 | 0.541 | 2.026", "0.30 | 1.92 | 0.924 | 1.409", "0.40 | 2.56 | 1.269 | 1.026", "0.50 | 3.20 | 1.564 | 0.769", "0.60 | 3.84 | 1.778 | 0.571", "0.70 | 4.47 | 1.905 | 0.386", "0.80 | 5.11 | 1.985 | 0.186", "0.90 | 5.75 | 2.048 | 0.048", "1.00 | 6.39 | 2.118 | 0.000", "1.17 | 7.49 | 2.349 | 0.174", "1.31 | 8.38 | 2.795 | 0.660", "1.43 | 9.13 | (3.523) | 1.466", "1.54 | 9.82 | – | 2.672"]}, "host_crystal": {"primitive_cell_Å": ["0.0000 5.0511 0.0000", "-0.0077 0.0000 5.0781", "5.2654 0.0000 -0.0080"], "supercell_matrix": [[-2, 1, -1], [1, -2, -1], [-1, -2, 1]], "nearest_image_Å": 12.5, "means_over_directions_in_r²SCAN": {"optical_permittivity": 4.88, "static_permittivity": 23.6, "mean_longitudinal_optical_phonon_meV": 83}, "masses_of_one_band_and_valley_in_HSE06": {"electron": {"density_of_states": 1.8, "harmonic_mean": 1.8}, "hole": {"density_of_states": 2.5, "harmonic_mean": 1.7}}}, "notes_on_the_results": {"notes_with_values_in_HSE06_unless_they_name_another_method": ["At the other charge's structure v_Zr–H_i(+1) has a lower electronic state than the one whose values are given: by 0.85 eV in HSE06 (net spin 2 μB), 1.02 eV in DD-r²SCAN (net spin 2 μB), 1.22 eV in HISS (net spin 2 μB) and 0.49 eV in r²SCAN (net spin 2 μB).", "This v_Zr–H_i(0) lies 0.10 eV above the lowest that was found at that charge, and so is metastable. The level between the two charges' lowest states is at 1.32 eV from the valence band's edge.", "In HSE06, DD-r²SCAN, HISS and r²SCAN an atom moves by over 0.6 Å, so one straight vibration describes the change only roughly.", "In DD-r²SCAN and r²SCAN the carrier changes its orbital on the defect between the minima. The curves keep to one orbital, so barriers beyond that change are less sure."]}, "run_times": ["HSE06 relaxation and search for lower electronic states in our DFT code, 4 runs (144 atoms): 31 to 62 s each on one H100.", "HSE06 in our DFT code: both charges' relaxations, the points of both curves, and the searches for lower electronic states (144 atoms): 463 s on one H100.", "HSE06 relaxation of the perfect supercell, and band edges in the primitive cell, in our DFT code (144 atoms): 24 s on one H200.", "HSE06 electron–phonon couplings with the band edges in our DFT code (144 atoms): 65 s on one H100.", "DD-r²SCAN in our DFT code: both charges' relaxations, the points of both curves, and the searches for lower electronic states (144 atoms): 458 s on one H100.", "DD-r²SCAN relaxation of the perfect supercell, and band edges in the primitive cell, in our DFT code (144 atoms): 24 s on one H200.", "HISS in our DFT code: both charges' relaxations, the points of both curves, and the searches for lower electronic states (144 atoms): 479 s on one H100.", "HISS relaxation of the perfect supercell, and band edges in the primitive cell, in our DFT code (144 atoms): 34 s on one H200.", "r²SCAN in our DFT code: both charges' relaxations, the points of both curves, and the searches for lower electronic states (144 atoms): 1,604 s on 32 vCPUs (AMD EPYC 9755).", "r²SCAN relaxation of the perfect supercell, and band edges in the primitive cell, in our DFT code (144 atoms): 17 s on 32 vCPUs (AMD EPYC)."]}